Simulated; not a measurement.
{"formula": "La3CuSiSe7", "space_group": "P6_3", "property": "lattice thermal conductivity", "of": {"temperature_K": 300}, "method": {"name": "the phonons' Boltzmann equation with three-phonon, four-phonon and isotope scattering, and wave-like tunnelling between branches, on forces from r²SCAN+rVV10", "program": "The DFT code, phono3py 4.13 and FourPhonon 1.3, with our own scripts for the force constants", "known_error": "In our test of r²SCAN near 300 K on 44 crystals that are bonded in three dimensions, it lay typically 13% above single crystals' measured values and 50% above polycrystals', and one in ten was off by a factor of 2."}, "notes": ["The crystal is taken as perfectly ordered, and any mixing of its elements on one kind of site, as in a solid solution, would usually lower the conductivity, and greatly if their masses differ widely.", "The conductivity is a mean over directions, for the perfect lattice as it is at 0 K, whether or not that survives to this temperature.", "The force constants were fitted to the forces in 58 randomly displaced supercells, with Born charges found by perturbation theory with r²SCAN.", "The strongest bonds set the cubic forces' share, which says little of a loosely held atom.", "The carriers' medians are weighted by the heat that each mode carries, and that of the free path needn't be the product of the other two. These medians follow whichever modes still carry the heat, so more scattering can raise them.", "Branches are counted from the lowest at each wavevector.", "The phonons' mesh has 275 wavevectors, and a listed mode's share of the heat is that of all its equivalent wavevectors together. The modes nearest Γ also stand for the longer waves that the mesh misses, so their shares, and those of the lowest frequencies, depend on the mesh.", "Tunnelling between branches is in the conductivity, and is left out of the shares of the heat and of the medians.", "An element's sites are numbered in the order in which the structure lists them.", "Wavevectors q are in the reciprocal axes of the conventional cell.", "The remaining notes are on the crystal's structure and ground state.", "r²SCAN+rVV10 puts Cu's and Ag's filled d levels too high, so such a compound's gap is typically 0.6 to 1.1 eV too narrow, and can close."], "structure": {"cell": {"a": 10.713, "c": 6.099}, "sites": [["La", "6c", 0.1281, 0.3565, 0], ["Cu", "2a", 0, 0, 0.4748], ["Si", "2b", "1/3", "2/3", 0.5874], ["Se", "2b", "1/3", "2/3", 0.2191], ["Se", "6c", 0.0899, 0.2516, 0.4855], ["Se", "6c", 0.1079, 0.5837, 0.7292]], "relaxed_in": "r²SCAN+rVV10", "starting_structure": "a calculated one from the Materials Project"}, "values": {"conductivity_W_per_m_K": 1.9, "conductivity_by_axis_W_per_m_K": {"a": 1.7, "b": 1.7, "c": 2.2}, "isotopically_pure_conductivity_W_per_m_K": 1.9, "conductivity_in_100_nm_grains_W_per_m_K": 1.3, "conductivity_by_axis_within_one_100_nm_grain_W_per_m_K": {"a": 1.1, "b": 1.1, "c": 1.6}, "frequency_below_which_heat_is_carried_in_100_nm_grains_cm-1": {"50%": 42, "90%": 95}, "percent_of_heat_by_the_lowest_three_branches_in_100_nm_grains": 67, "lattice_thermal_diffusivity_mm2_per_s": 1.2, "isochoric_heat_capacity_MJ_per_m3_K": 1.55, "heat_carriers": {"median_free_path_nm": 37, "median_speed_km_per_s": 2.1, "median_lifetime_ps": 18, "percent_of_heat_capacity_that_carries_half_the_heat": 0.59}, "frequency_below_which_heat_is_carried_cm-1": {"50%": 34, "90%": 80}, "percent_of_heat_by_frequency_cm-1": {"0 to 20": 19, "20 to 40": 44, "40 to 60": 23, "60 to 80": 4, "80 to 100": 4, "100 to 120": 2, "over 120": 4}, "percent_of_heat_by_branch": {"1": 25, "2": 29, "3": 22, "4": 4, "5": 4, "6": 2, "7 to 72": 14}, "modes_that_carry_the_most_heat": [{"branch": 3, "at": "q = (1/5, 0, 1/11)", "equivalent_wavevectors": 12, "frequency_cm-1": 36, "speed_km_per_s": 3.8, "lifetime_ps": 20, "percent_of_heat": 8.1}, {"branch": 3, "at": "q = (1/5, 0, 0)", "equivalent_wavevectors": 6, "frequency_cm-1": 30, "speed_km_per_s": 3.8, "lifetime_ps": 26, "percent_of_heat": 6.5}, {"branch": 1, "at": "q = (1/5, 0, 0)", "equivalent_wavevectors": 6, "frequency_cm-1": 17, "speed_km_per_s": 2.3, "lifetime_ps": 62, "percent_of_heat": 5.6}, {"branch": 2, "at": "q = (1/5, 0, 1/11)", "equivalent_wavevectors": 12, "frequency_cm-1": 20, "speed_km_per_s": 2.2, "lifetime_ps": 38, "percent_of_heat": 5.1}, {"branch": 2, "at": "q = (1/5, 0, 0)", "equivalent_wavevectors": 6, "frequency_cm-1": 17, "speed_km_per_s": 2.2, "lifetime_ps": 54, "percent_of_heat": 4.7}, {"branch": 1, "at": "q = (1/5, 0, 1/11)", "equivalent_wavevectors": 12, "frequency_cm-1": 20, "speed_km_per_s": 2.2, "lifetime_ps": 30, "percent_of_heat": 4.0}, {"branch": 3, "at": "q = (0, 0, 1/11)", "equivalent_wavevectors": 2, "frequency_cm-1": 20, "speed_km_per_s": 4.0, "lifetime_ps": 42, "percent_of_heat": 2.5}, {"branch": 2, "at": "q = (1/5, 0, 2/11)", "equivalent_wavevectors": 12, "frequency_cm-1": 28, "speed_km_per_s": 2.1, "lifetime_ps": 24, "percent_of_heat": 2.3}], "heat_capacity_weighted_anharmonic_linewidth_percent_of_frequency": 1.4, "cubic_forces_at_classical_thermal_displacements_percent_of_harmonic": 17, "four_phonon_percent_of_heat_carrying_phonons_scattering": 5, "tunnelling_percent_of_conductivity": 8}, "ground_state": {"method": "r²SCAN+rVV10", "program": "dft", "energy_above_hull_meV_per_atom": 0, "magnetic_order": "none"}, "notes_on_the_results": {"notes": ["The conductivity would be 5% higher without four-phonon scattering, and unchanged in the relaxation-time approximation.", "Our own correction for the longest sound waves, which phono3py's mesh samples poorly, gives 15% of the conductivity.", "The grains' walls are taken to scatter every phonon. The conductivity in grains includes 0.16 W/(m K) of tunnelling, which was calculated again with the walls' scattering added to the modes' widths. The values by axis within one grain include tunnelling.", "Tunnelling isn't calculated again for the mean values without four-phonon scattering and with one isotope of each element, but is held at 0.16 W/(m K).", "By the fitted force constants, the lowest optical mode at Γ is 45 cm⁻¹, moving the atoms mostly perpendicular to c, with 65% of its kinetic energy on La and 33% on Se (22% on Se2 and 10% on Se3); and the lowest mode of the waves that double the cell, at M, is 35 cm⁻¹, moving the atoms mostly perpendicular to c, with 46% of its kinetic energy on Se (26% on Se2 and 15% on Se3) and 44% on La. Under 40 cm⁻¹ the fit can be off by tens of cm⁻¹, and can hide a weak instability. A mode can be low because its atoms are heavy, so these shares needn't show which atom is held most loosely.", "A separate calculation of its harmonic spectrum, by frozen waves, found no imaginary mode at its own wavevectors."]}, "run_times": {"this_property": ["Drawing of randomly displaced supercells: 2 s on 4 vCPUs (AMD EPYC).", "r²SCAN+rVV10 single point, 62 runs: from 21 s (72 atoms, 3 k-points) to 2.8 min (120 atoms, 9 k-points) on 16 vCPUs, summing to 48 min.", "r²SCAN DFPT permittivity and Born charges with their ground state (24 atoms, 45 k-points, further k-points of its own for the field's response): 1.7 min on 16 vCPUs (AMD EPYC).", "phono3py and FourPhonon, phonon Boltzmann transport with three-phonon scattering and randomly sampled four-phonon processes, after a fit of force constants to given forces (24 atoms, 275 three-phonon q-points): 3.5 min on 16 vCPUs (Intel Xeon).", "Together these used 14 vCPU-hours."]}}